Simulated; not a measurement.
{"formula": "Ca10Ge16B6O51", "space_group": "Pba2", "property": "relaxed structure and ground state", "method": {"name": "vdW-DF3-opt2", "program": "VASP 6.6.1", "in_general": "The crystal is relaxed with density functional theory in VASP, a plane-wave PAW code, using vdW-DF3-opt2, a nonlocal van der Waals functional, with spin. DFT starts from a learned potential's guess (PET-MAD or PET-OMat) where that lies near the starting structure, and from the starting structure too where the guess goes far. A few collinear magnetic orders are tried wherever a moment survives, and the relaxation keeps the starting symmetry unless such an order lowers it. All this is at 0 K, for perfectly ordered crystals, without zero-point energy, spin–orbit coupling or a Hubbard U. VASP gives the energies, forces and stresses, and our own optimiser moves the atoms and the cell, with the stress corrected for the finite cutoff."}, "structure": {"cell": {"a": 15.147, "b": 26.424, "c": 4.737}, "sites": [["Ca", "4c", 0.0065, 0.099, -0.0012], ["Ca", "4c", 0.1155, 0.7958, 0.0127], ["Ca", "4c", 0.1384, 0.6465, 1], ["Ca", "4c", 0.147, 0.2234, 0.0137], ["Ca", "4c", 0.2444, 0.9243, 0.0318], ["Ge", "4c", 0.0086, 0.7154, 0.5134], ["Ge", "4c", 0.0412, 0.4226, 0.5209], ["Ge", "4c", 0.0809, 0.3465, 0.0211], ["Ge", "4c", 0.1071, 0.9942, 0.5125], ["Ge", "4c", 0.1468, 0.5253, 0.5171], ["Ge", "4c", 0.189, 0.1296, 0.5202], ["Ge", "4c", 0.2153, 0.0494, 0.0196], ["Ge", "4c", 0.215, 0.3231, 0.5257], ["B", "4c", 0.02, 0.1782, 0.4801], ["B", "4c", 0.1232, 0.8811, 0.4894], ["B", "4c", 0.2002, 0.723, 0.5534], ["O", "2a", 0, 0, 0.6847], ["O", "4c", 0.0007, 0.3821, 0.7902], ["O", "4c", 0.0056, 0.2284, 0.3212], ["O", "4c", 0.018, 0.6673, 0.2563], ["O", "4c", 0.0252, 0.1814, 0.7736], ["O", "4c", 0.0492, 0.8542, 0.3594], ["O", "4c", 0.0565, 0.5557, 0.3472], ["O", "4c", 0.0694, 0.2885, 0.7875], ["O", "4c", 0.1037, 0.1587, 0.3286], ["O", "4c", 0.1062, 0.4702, 0.692], ["O", "4c", 0.1131, 0.4013, 0.2504], ["O", "4c", 0.1105, 0.7185, 0.7016], ["O", "4c", 0.1103, 0.0418, 0.2484], ["O", "4c", 0.1158, 0.9347, 0.3409], ["O", "4c", 0.1287, 0.8821, 0.7828], ["O", "4c", 0.1434, 0.0912, 0.7883], ["O", "4c", 0.1468, 0.3009, 0.252], ["O", "4c", 0.177, 0.365, 0.7891], ["O", "4c", 0.1856, 0.9932, 0.7899], ["O", "4c", 0.1867, 0.5663, 0.7857], ["O", "4c", 0.2003, 0.7226, 0.2617], ["O", "4c", 0.2028, 0.8572, 0.3377], ["O", "4c", 0.2216, 0.5037, 0.2525], ["O", "4c", 0.2385, 0.77, 0.7024], ["O", "4c", 0.2439, 0.6035, 0.2524], ["O", "4c", 0.2478, 0.1786, 0.6993]], "relaxed_in": "vdW-DF3-opt2", "starting_structure": "a measured one from the Crystallography Open Database", "before_relaxation": {"space_group": "Pba2", "cell": {"a": 15.119, "b": 26.338, "c": 4.714}, "sites": [["Ca", "4c", 0.0071, 0.0986, 0], ["Ca", "4c", 0.1161, 0.7956, 0.0095], ["Ca", "4c", 0.138, 0.6457, 0.9988], ["Ca", "4c", 0.1468, 0.2235, 0.0119], ["Ca", "4c", 0.2459, 0.9247, 0.0261], ["Ge", "4c", 0.0088, 0.7155, 0.5107], ["Ge", "4c", 0.0412, 0.4223, 0.517], ["Ge", "4c", 0.0807, 0.3461, 0.018], ["Ge", "4c", 0.1074, 0.9942, 0.511], ["Ge", "4c", 0.147, 0.5252, 0.5138], ["Ge", "4c", 0.1885, 0.1293, 0.5162], ["Ge", "4c", 0.2154, 0.0493, 0.0168], ["Ge", "4c", 0.2147, 0.3232, 0.5212], ["B", "4c", 0.0198, 0.1785, 0.4807], ["B", "4c", 0.1249, 0.8808, 0.4898], ["B", "4c", 0.2007, 0.7227, 0.5388], ["O", "2a", 0, 0, 0.6728], ["O", "4c", 0.0018, 0.3822, 0.7872], ["O", "4c", 0.0064, 0.2285, 0.3211], ["O", "4c", 0.0176, 0.6677, 0.2529], ["O", "4c", 0.0253, 0.1812, 0.7718], ["O", "4c", 0.0499, 0.854, 0.3587], ["O", "4c", 0.057, 0.5561, 0.3537], ["O", "4c", 0.0675, 0.2891, 0.7823], ["O", "4c", 0.1031, 0.158, 0.3273], ["O", "4c", 0.1071, 0.47, 0.6805], ["O", "4c", 0.1112, 0.4007, 0.2461], ["O", "4c", 0.1114, 0.7183, 0.6914], ["O", "4c", 0.1118, 0.0413, 0.2458], ["O", "4c", 0.1161, 0.9351, 0.3399], ["O", "4c", 0.1291, 0.8822, 0.7827], ["O", "4c", 0.1448, 0.0909, 0.7845], ["O", "4c", 0.1466, 0.3016, 0.2507], ["O", "4c", 0.1763, 0.3639, 0.7859], ["O", "4c", 0.1844, 0.9942, 0.7861], ["O", "4c", 0.1877, 0.5651, 0.7825], ["O", "4c", 0.2009, 0.7224, 0.2555], ["O", "4c", 0.2032, 0.8576, 0.3379], ["O", "4c", 0.2208, 0.5046, 0.2487], ["O", "4c", 0.2399, 0.7699, 0.6934], ["O", "4c", 0.2451, 0.6028, 0.2493], ["O", "4c", 0.2478, 0.1779, 0.6922]]}}, "values": {"volume_Å3_per_atom": 11.42, "density_g_per_cm3": 4.28, "formation_energy_eV_per_atom": -2.401, "band_gap_eV": 2.97, "least_direct_gap_eV": 3.03, "magnetic_order": "none"}, "measured": ["The calculation began from the structure of COD 4326211 (Inorganic Chemistry, 2011, doi:10.1021/ic2008254)."], "notes_on_the_results": {"notes": ["Relaxed Ca₁₀Ge₁₆B₆O₅₁: space group Pba2, 166 atoms in the primitive cell, 11.42 Å³ per atom, 4.28 g/cm³", "Neighbours: Ca1 has 8 O (7 at 2.27 to 2.66 and 1 at 3.01 Å) [1 more O at 3.38 Å]. Ca2 has 8 O at 2.43 to 2.60 Å. Ca3 has 7 O at 2.26 to 2.54 Å [1 more O at 3.16 Å]. Ca4 has 8 O at 2.34 to 2.60 Å. Ca5 has 8 O (7 at 2.28 to 2.47 and 1 at 3.03 Å). Ge1, Ge2, Ge4, Ge5, Ge6 and Ge8 have 4 O at 1.76 to 1.82 Å [GeO₄ tetrahedron, angles 102 to 123°]. Ge3 and Ge7 have 6 O at 1.87 to 1.93 Å [GeO₆ octahedron, angles 83 to 97°]. B1, B2 and B3 have 4 O at 1.38 to 1.59 Å. O1 has 2 Ge at 1.82 Å (127° apart) and 2 Ca at 3.01 Å. O2, O4, O8, O11, O13, O16, O17, O18, O19, O20, O23 and O25 have 2 Ge at 1.76 to 1.93 Å (119 to 125° apart) and 1 Ca at 2.26 to 2.48 Å. O3, O12, O14, O22, O24 and O26 have 1 B at 1.53 to 1.59 Å, 1 Ge at 1.76 to 1.79 Å (B–O–Ge 119 to 126°) and 2 Ca at 2.37 to 2.62 Å. O5, O15 and O21 have 1 B at 1.38 to 1.40 Å and 3 Ca at 2.34 to 2.60 Å. O6 has 2 B at 1.46 and 1.47 Å (132° apart) and 2 Ca at 2.27 and 2.47 Å. O7 has 2 Ge at 1.78 and 1.79 Å (125° apart). O9 has 1 B at 1.54 Å, 1 Ge at 1.76 Å (B–O–Ge 121°) and 2 Ca at 2.36 and 2.66 Å. O10 has 2 Ge at 1.78 and 1.79 Å (124° apart) and 1 Ca at 3.03 Å. The shortest Ca–B distance is 3.06 Å, Ge–Ge 3.15 Å, Ca–Ge 3.33 Å and Ca–Ca 3.34 Å.", "Formation energy: −2.401 eV per atom, from fcc Ca (space group Fm-3m), Ge (space group Fd-3m), α-rhombohedral B (space group R-3m) and O₂ molecules.", "Magnetism: no moments survive from a start with parallel spins.", "Band gap (vdW-DF3-opt2): 2.97 eV, indirect, from the zone-boundary point k = (0, 0, 0.5) to Γ. The least direct gap is 3.03 eV, at Γ. Here k is in the reciprocal axes of the conventional cell."]}, "run_times": {"this_calculation": ["The learned potential PET-MAD, first guess at the structure, which DFT may not use (166 atoms): 63 s on 4 vCPUs (Intel Xeon).", "VASP, vdW-DF3-opt2 single point, 2 runs (166 atoms): 84 min (4 k-points, spin-polarised, light settings) and 3.1 h (12 k-points) on 32 vCPUs (AMD EPYC).", "The learned potential PET-OMat, finite-difference Hessian to precondition DFT's relaxation (166 atoms): 1.9 min on 4 vCPUs (AMD EPYC).", "VASP, vdW-DF3-opt2 relaxation (166 atoms, 4 k-points, 5 steps): 8.9 h on 32 vCPUs (AMD EPYC).", "VASP, vdW-DF3-opt2 single point with band energies (166 atoms, 8 k-points, bands at 50 k-points): 8.8 h on 32 vCPUs (AMD EPYC).", "Together these used 713 vCPU-hours."]}}